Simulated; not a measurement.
{"formula": "Tb3Ru4Si12", "space_group": "Cmce", "property": "Mössbauer parameters", "of": {"nucleus": "99Ru"}, "method": {"name": "r²SCAN", "program": "our DFT code", "known_error": "In our tests its isomer shifts missed 11 measured ones by 0.06 mm/s on average, of a range of 1.9."}, "notes": ["The parameters are for atoms at rest. Velocities are for the γ ray of 89.4 keV. The coupling is eQVzz, for the excited level's tabulated quadrupole moment Q of +231 mb (Stone, IAEA, INDC(NDS)-0833, 2021). A site's number counts its element's sites in the structure's order.", "The isomer shift is against Ru metal, from the density at the nucleus by a straight line that is fitted to the measured shifts of 11 sites. Four of those are complex ions, which we calculated in salts of our own choice. We haven't compared this nucleus's calculated couplings with measured ones. Any hyperfine field from the 4f moments of Tb is left out.", "The remaining notes are on the crystal's structure and ground state.", "Tb is calculated as trivalent, with its 4f electrons held in the core, so their moment and levels are left out. Its PAW file is pslibrary's, regenerated with an added f projector that was set by agreement with VASP."], "values": {"sites": {"Ru1": {"isomer_shift_mm_per_s": -0.27, "quadrupole_coupling_mm_per_s": -0.32, "Vzz_1e21_V_per_m2": -4.11, "asymmetry": 0.27, "Vzz_axis": "along a (towards a neighbouring Si)"}, "Ru2": {"isomer_shift_mm_per_s": -0.29, "quadrupole_coupling_mm_per_s": 0.33, "Vzz_1e21_V_per_m2": 4.22, "asymmetry": 0.79, "Vzz_axis": "at 90° to its shortest bond (to Si)"}}, "mean_isomer_shift_mm_per_s": -0.28}, "structure": {"cell": {"a": 18.461, "b": 8.114, "c": 8.118}, "sites": [["Tb", "4a", 0, 0, 0], ["Tb", "8e", 0.25, 0.2468, 0.25], ["Ru", "8d", 0.1688, 0, 0], ["Ru", "8f", 0, 0.1269, 0.6271], ["Si", "8d", 0.2945, 0, 0], ["Si", "8f", 0, 0.166, 0.3342], ["Si", "16g", 0.1171, 0.0043, 0.7271], ["Si", "16g", 0.1171, 0.2272, 0.5054]], "relaxed_in": "r²SCAN", "starting_structure": "a calculated one from the Materials Project"}, "ground_state": {"method": "r²SCAN", "program": "our DFT code", "energy_above_hull_meV_per_atom": 3, "magnetic_order_without_4f_moments": "none"}, "notes_on_the_results": {"notes": ["By Löwdin's projections, Ru1's d orbitals hold 7.61 electrons, and dxy + dx²−y² − (dxz + dyz)/2 − dz² is −0.11, with z along the axis of Vzz; Ru2's d orbitals hold 7.60 electrons, and dxy + dx²−y² − (dxz + dyz)/2 − dz² is +0.08, with z along the axis of Vzz. These counts move charge from anions to cations, so they compare only between sites with like neighbours, and to about 0.03 electron. A positive imbalance makes Vzz more positive, but uneven p orbitals, which aren't counted, often outweigh it."]}, "run_times": {"this_property": ["Our DFT code, r²SCAN single point with electric field gradients, 2 runs (38 atoms): 26 s (90 k-points) and 34 s (200 k-points) on 16 vCPUs (AMD EPYC).", "Our DFT code, r²SCAN single point (38 atoms, 144 k-points): 50 s on 16 vCPUs (AMD EPYC).", "Together these used 29 vCPU-minutes."]}}